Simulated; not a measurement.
{"formula": "BaCeSe4", "space_group": "C2/m", "property": "orbital make-up of the electronic states", "method": {"name": "r²SCAN+rVV10, with Löwdin's projections of the states", "program": "our DFT code", "known_error": "In our tests on 61 crystals, our DFT code and VASP agreed within 0.05 eV on a centre and 1 point on a share nine times in ten, but another choice of orbitals often changes a share by 10 to 60% of itself, and typically moves a centre by 0.1 eV, or by 0.3 for an early metal's d and 0.7 for a metal's p."}, "notes": ["Our DFT code projects the states on free atoms' orbitals, made orthogonal by Löwdin's method, and our own script averages over energy, so counts and shares are approximate.", "A shell's centre is the mean energy of the middle 80% of its filled states, over all its element's atoms, and its marks are the means around their 10% and 90% points. Its count includes its share of the bonds, so a formally empty shell has one too.", "Energies are from the Fermi level, and states are counted down to −12 eV, or −17 for Ba 5p, Ce 5d and Se 4p. A shell may have gaps between its marks, so its centre is a mean and needn't be a level. Weight in a distant band can pull a mark far out, and the centre too.", "Densities of states are of both spins, and are converged to about 5%, except beside narrow peaks and in dips. Those at the Fermi level are averaged over about 0.1 eV, so beside a steep edge they take in its tail.", "The rest of the states lies in shells that aren't named, such as most elements' outer s, or in no orbital, as between the atoms. Most metals' empty p shells aren't projected on, so their neighbours' counts and shares take in part of that weight.", "The empty d shell of Ba is projected on for the shares, and not for the counts.", "The d shells of Ba and Ce are wide enough to take in part of the neighbours' states, so their weight in the filled states and at the Fermi level can be too high.", "These states are calculated without spin–orbit coupling, which would split Ba 5p, Ce 4f and Se 4p.", "The remaining notes are on the crystal's structure and ground state.", "r²SCAN leaves the 4f electron of trivalent Ce at the Fermi level, which can make an insulator a metal. A partly filled 4f shell has several states in r²SCAN, and a calculation can end in one that is up to 0.1 eV per atom above the lowest."], "caution": "The crystal's structure or ground state is in some doubt; see the notes after the results.", "structure": {"cell": {"a": 15.477, "b": 5.745, "c": 9.972, "beta": 130.28}, "sites": [["Ba", "4i", 0.1029, 0, 0.4042], ["Ce", "4i", 0.3627, 0, 0.9961], ["Se", "4i", 0.0889, 0, 0.0341], ["Se", "4i", 0.3883, 0, 0.728], ["Se", "8j", 0.1441, 0.2538, 0.7454]], "relaxed_in": "r²SCAN+rVV10", "starting_structure": "a calculated one, made by putting other elements into a structure from the Materials Project or the Crystallography Open Database and relaxing it with the learned potential PET-OMat"}, "values": {"filled_shells": {"Ba 5p": {"electrons_per_atom": 6.0, "centre_eV": -12.64, "lower_mark_eV": -13.4, "upper_mark_eV": -11.6}, "Ce 5d": {"electrons_per_atom": 2.1, "centre_eV": null, "lower_mark_eV": null, "upper_mark_eV": -1.5}, "Ce 4f": {"electrons_per_atom": 1.0, "centre_eV": -0.89, "lower_mark_eV": -2.3, "upper_mark_eV": 0.0}, "Se 4p": {"electrons_per_atom": 4.6, "centre_eV": -2.37, "lower_mark_eV": -4.4, "upper_mark_eV": -1.0}}, "states_at_the_fermi_level_per_eV_per_atom": 0.53, "mean_states_per_eV_per_atom_in_ranges_from_the_fermi_level": {"−1.5 to 0 eV": 0.64, "−0.3 to 0 eV": 0.3, "0 to 0.3 eV": 0.42, "0 to 1.5 eV": 1.47}, "shares_at_the_fermi_level_percent": {"Ce 4f": 80, "Se 4p": 16, "Ce 5d": 1, "Ba 5d": 1, "the rest": 2}, "states_at_the_fermi_level_per_eV_per_atom_of_its_element": {"Ba 5d": 0.021, "Ce 5d": 0.045, "Ce 4f": 2.55, "Se 4p": 0.13}}, "ground_state": {"method": "r²SCAN+rVV10", "program": "our DFT code", "energy_above_hull_meV_per_atom": 0, "magnetic_order": "antiferromagnetic"}, "notes_on_the_results": {"notes": ["Part of Ce 5d lies far down, among the s bands, which pull its lower mark down to −12.3 eV, and can pull its centre too, which comes out at −3.63 eV, so neither is given as a value.", "Within 1.5 eV of the Fermi level the density of states, per eV and atom and averaged over about 0.1 eV, is highest (3.87) at +1.10 eV. It stays above half of that from +0.88 to +1.28 eV. Within 1.5 eV of the Fermi level it is lowest (0.11) at −0.30 eV.", "The remaining notes are on the crystal's structure and ground state.", "Only some starts reach its moments, and DFT often gives such a metal moments that the real one lacks, so this one's may not be real.", "Against the structure on which the magnetic orders were first compared, the lowest one's relaxation strains the crystal by up to 1.3% and shifts atoms by up to 0.04 Å."]}, "run_times": {"this_property": ["Our DFT code, r²SCAN+rVV10 single point with density of states, 2 runs (24 atoms, 100 k-points, 567-point k-mesh for the density of states, spin-polarised): 9.0 to 9.2 min each on 16 vCPUs (AMD EPYC).", "Our DFT code, r²SCAN+rVV10 single point with density of states, 4 runs (24 atoms, 567-point k-mesh for the density of states, spin-polarised): from 10 min (100 k-points) to 88 min (294 k-points) on 32 vCPUs, summing to 2.5 h.", "Our DFT code, r²SCAN+rVV10 single point with density of states, with its SCF unconverged, 2 runs (24 atoms, 294 k-points, 567-point k-mesh for the density of states, spin-polarised): 14 to 25 min each on 32 vCPUs (Intel Xeon).", "Together these used 106 vCPU-hours.", "Of these, the runs added for the analysis of the shells (methods run: r²SCAN+rVV10) used 62 vCPU-hours.", "Of these, the runs added for the analysis of the Fermi level (methods run: r²SCAN+rVV10) used 43 vCPU-hours.", "A calculation may also rest on runs that weren't added for it."]}}